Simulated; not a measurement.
{"material": "amorphous Ti₇₉La₁₃Nb₈ oxide", "family": "optical oxide films and glasses", "design": {"base": "Ti", "second": "Nb", "second_percent": 8, "third": "La", "third_percent": 13, "fourth": null, "fourth_percent": 0}, "nominal_atomic_percent": {"La": 4.37, "Nb": 2.69, "O": 66.39, "Ti": 26.55}, "method": "One cell of this glass, which learned potentials quenched from the melt and DFT then relaxed. One cell's values scatter about the glass's. Springs kept the hot anions from pairing. So fast a quench leaves more disorder than a real glass has, and the composition may really crystallise or unmix. VASP then calculated the cells in r²SCAN+rVV10 at one k-point, without spin. A learned potential proposes how the ions follow a strain or a field, and directions in which it slides are pinned. That can leave one cell's modulus a fifth too high. The moduli are Voigt's averages, an upper bound. Neighbours are counted within 1.32 times the cation's usual distance to its three nearest anions, and their means are over the cations. The mean bond length averages each kind of bond's median. The formation energy is from the elements' crystals and molecules, with no correction. The electrons' responses are plain r²SCAN's. The spectrum is of independent electrons on a finer mesh, with the empty bands raised by HSE06's shift. Tauc's line is fitted where α is 30,000 to 200,000 per cm, and no gap is given where it ends well below the cells' lowest transitions. The index is at 633 nm, from ε∞ in a finite field, with that spectrum's dispersion.", "check_against_measurements": {"summary": "Against measurements on dense films and bulk glasses of oxides and oxynitrides, this method's mean error, and its root-mean-square error in a change, were: density 1% low and 5% (45 cases); Young's modulus 18% low and 21% (29 cases); index 1% high and 3% (34 cases); dielectric constant κ 3% low and 37% (76 cases); Tauc gap 13% low and 23% (31 cases, and 1 with no value). Over amorphous materials of all sorts, they were 1% high and 2% for 50 bond lengths, and 1% high and 13% for 53 coordination numbers. No formation energy or thermal conductivity was compared.", "properties": {"density": {"bar": "met", "least_change_taken_as_resolved": "12%"}, "Young's modulus": {"bar": "missed, with an error in a change of 21% (23% among films), against a bar of 11% and 64% for predicting no change", "least_change_taken_as_resolved": "26%"}, "refractive index": {"bar": "missed, with an error in a change of 4.1% among films, against a bar of 3.5% and 19% for predicting no change", "least_change_taken_as_resolved": "7%"}, "dielectric constant κ": {"bar": "missed, with an error in a change of 37% (45% among films), against a bar of 15% and 90% for predicting no change", "least_change_taken_as_resolved": "57%"}, "Tauc gap": {"bar": "missed, with an error in a change of 23%, against a bar of 9% and 39% for predicting no change", "least_change_taken_as_resolved": "26%"}, "mean bond length": {"bar": "missed, with an error in a change of 2.7% among films, against a bar of 2% and 22% for predicting no change", "least_change_taken_as_resolved": "4%"}, "mean coordination number": {"bar": "missed, with an error in a change of 13% (15% among films), against a bar of 10% and 69% for predicting no change", "least_change_taken_as_resolved": "17%"}}}, "atoms_in_the_cell": {"La": 4, "Nb": 2, "O": 65, "Ti": 27}, "density_g_per_cm3": 4.49, "youngs_modulus_gpa": 119.651, "mean_coordination": 6.091, "mean_bond_length_angstrom": 2.052, "formation_energy_ev_per_atom": -3.347, "static_dielectric_constant": 36.76, "refractive_index": 2.412, "tauc_gap_ev": 4.016, "bulk_modulus_gpa": 123.87, "shear_modulus_gpa": 44.679, "electronic_dielectric_constant": 5.484, "hse06_gap_between_levels_at_gamma_ev": 4.135, "failures": [], "structure_from_the_learned_potential": {"cubic_cell_side_angstrom": 10.444, "positions_angstrom": {"La": [[5.916, 9.768, 3.428], [3.421, 3.024, 9.759], [6.977, 8.044, 6.849], [7.513, 3.064, 8.872]], "Nb": [[0.798, 1.39, 1.716], [4.935, 0.247, 8.616]], "O": [[0.534, 5.151, 1.233], [0.828, 9.082, 3.834], [7.953, 1.153, 3.392], [6.025, 7.417, 3.244], [9.233, 1.637, 5.633], [4.109, 3.259, 1.627], [10.338, 3.822, 4.918], [4.382, 2.779, 5.457], [4.92, 7.241, 7.705], [6.013, 4.578, 7.396], [1.75, 6.062, 3.283], [5.617, 1.814, 9.301], [9.447, 3.021, 2.157], [2.791, 5.694, 0.537], [2.249, 0.464, 2.282], [5.499, 5.458, 5.008], [9.066, 4.947, 7.214], [2.899, 9.674, 5.657], [2.412, 8.11, 0.071], [3.521, 0.469, 10.063], [4.159, 5.809, 2.522], [2.531, 3.542, 3.6], [9.646, 10.422, 1.87], [6.961, 10.234, 1.226], [0.003, 1.967, 8.002], [3.402, 8.299, 3.172], [5.186, 6.934, 0.017], [8.811, 4.637, 10.119], [8.822, 8.476, 3.249], [9.981, 9.622, 5.775], [6.847, 2.422, 6.548], [8.188, 0.477, 7.96], [0.093, 6.811, 5.414], [7.681, 7.659, 1.206], [5.74, 3.317, 3.485], [7.334, 5.208, 2.067], [8.989, 1.654, 10.312], [5.597, 4.396, 10.137], [9.461, 5.866, 3.13], [0.872, 5.815, 8.852], [0.73, 9.656, 8.297], [7.873, 3.967, 4.738], [0.465, 7.806, 1.665], [1.871, 7.566, 7.313], [0.138, 1.301, 3.612], [7.528, 9.83, 5.185], [5.005, 8.207, 5.325], [4.074, 0.745, 3.952], [3.549, 5.086, 8.421], [6.928, 2.657, 1.128], [9.725, 7.1, 10.22], [7.259, 6.463, 8.782], [7.874, 6.622, 5.074], [3.459, 9.334, 8.197], [1.844, 1.568, 5.694], [3.481, 1.608, 7.781], [0.915, 0.489, 10.399], [4.856, 8.933, 1.287], [9.249, 7.662, 7.64], [6.188, 9.293, 9.075], [5.408, 0.173, 6.75], [9.023, 9.469, 9.976], [1.637, 2.952, 1.093], [3.195, 6.44, 5.732], [1.545, 4.044, 6.902]], "Ti": [[9.249, 5.373, 5.47], [0.237, 8.395, 6.869], [9.056, 6.111, 8.808], [0.543, 2.575, 6.386], [3.614, 8.128, 6.653], [6.014, 3.784, 5.487], [9.075, 2.729, 4.061], [8.054, 1.166, 1.433], [4.045, 2.587, 3.482], [5.406, 5.691, 8.682], [3.869, 7.249, 1.243], [1.089, 6.574, 0.099], [7.708, 6.854, 3.189], [4.417, 6.66, 4.3], [2.17, 5.617, 7.394], [5.909, 4.031, 1.583], [0.398, 7.18, 3.491], [7.679, 0.854, 6.324], [9.302, 8.611, 1.073], [9.479, 10.179, 4.064], [9.177, 4.702, 1.473], [6.287, 8.496, 0.282], [3.579, 1.132, 6.077], [2.533, 9.719, 3.79], [2.32, 4.677, 2.162], [9.838, 0.463, 9.075], [2.227, 9.698, 9.561]]}}, "structure_relaxed_by_dft": {"cubic_cell_side_angstrom": 10.437, "positions_angstrom": {"La": [[5.884, 9.764, 3.406], [3.436, 3.051, 9.75], [7.019, 8.036, 6.839], [7.549, 3.064, 8.828]], "Nb": [[0.757, 1.388, 1.703], [4.95, 0.262, 8.609]], "O": [[0.557, 5.123, 1.248], [0.827, 9.072, 3.855], [7.881, 1.188, 3.367], [6.035, 7.416, 3.276], [9.179, 1.544, 5.572], [4.089, 3.292, 1.635], [10.318, 3.771, 4.925], [4.402, 2.783, 5.468], [4.958, 7.253, 7.697], [6.006, 4.58, 7.369], [1.804, 6.098, 3.259], [5.633, 1.828, 9.284], [9.456, 3.002, 2.137], [2.786, 5.693, 0.537], [2.203, 0.441, 2.27], [5.469, 5.461, 4.989], [9.062, 4.9, 7.214], [2.915, 9.691, 5.648], [2.409, 8.108, 0.056], [3.527, 0.482, 10.058], [4.219, 5.822, 2.483], [2.559, 3.603, 3.642], [9.583, 10.414, 1.867], [6.889, 10.273, 1.192], [10.314, 1.959, 7.969], [3.415, 8.314, 3.176], [5.194, 6.946, 10.426], [8.858, 4.568, 10.092], [8.859, 8.434, 3.271], [9.955, 9.56, 5.8], [6.873, 2.437, 6.545], [8.165, 0.385, 7.91], [0.123, 6.763, 5.428], [7.649, 7.712, 1.256], [5.736, 3.366, 3.47], [7.358, 5.233, 2.041], [8.952, 1.617, 10.282], [5.565, 4.418, 10.129], [9.478, 5.85, 3.154], [0.859, 5.858, 8.85], [0.741, 9.666, 8.281], [7.873, 3.957, 4.727], [0.484, 7.808, 1.669], [1.904, 7.577, 7.34], [0.116, 1.278, 3.607], [7.522, 9.804, 5.13], [5.01, 8.208, 5.329], [4.057, 0.771, 3.934], [3.544, 5.112, 8.403], [6.921, 2.711, 1.118], [9.657, 6.989, 10.322], [7.278, 6.41, 8.776], [7.884, 6.593, 5.09], [3.47, 9.351, 8.185], [1.82, 1.581, 5.69], [3.475, 1.609, 7.779], [0.89, 0.48, 10.379], [4.837, 8.924, 1.266], [9.286, 7.628, 7.678], [6.179, 9.292, 9.054], [5.43, 0.203, 6.727], [9.015, 9.411, 9.959], [1.645, 2.93, 1.104], [3.187, 6.453, 5.742], [1.524, 4.021, 6.951]], "Ti": [[9.26, 5.331, 5.47], [0.275, 8.371, 6.896], [9.083, 6.081, 8.811], [0.51, 2.582, 6.383], [3.645, 8.139, 6.662], [6.022, 3.814, 5.512], [9.031, 2.676, 4.037], [7.999, 1.19, 1.422], [4.057, 2.623, 3.491], [5.415, 5.701, 8.675], [3.881, 7.248, 1.22], [1.092, 6.58, 0.121], [7.716, 6.833, 3.205], [4.401, 6.672, 4.282], [2.17, 5.619, 7.367], [5.895, 4.081, 1.586], [0.415, 7.173, 3.513], [7.591, 0.818, 6.31], [9.303, 8.601, 1.097], [9.47, 10.146, 4.11], [9.191, 4.698, 1.449], [6.293, 8.506, 0.275], [3.559, 1.151, 6.067], [2.527, 9.73, 3.784], [2.329, 4.663, 2.156], [9.795, 0.432, 9.053], [2.23, 9.708, 9.561]]}}, "run_times": ["melt and quench on the learned potential PET-MAD-S 1.6 (with VASP's single points, to correct its pressure), 6 runs (98 to 104 atoms): 7,316 to 7,815 s each on 4 vCPUs (AMD EPYC).", "r²SCAN+rVV10 relaxation in VASP, 6 runs (98 to 104 atoms): 441 to 4,825 s each on 16 vCPUs (AMD EPYC, Intel Xeon).", "r²SCAN response to a field in VASP, 4 runs (98 to 104 atoms): 2,975 to 3,770 s each on 16 vCPUs (AMD EPYC).", "r²SCAN+rVV10 force constants in VASP, 4 runs (98 to 104 atoms): 729 to 1,603 s each on 16 vCPUs (AMD EPYC).", "r²SCAN+rVV10 elastic constants in VASP, 6 runs (98 to 104 atoms): 1,124 to 3,447 s each on 16 vCPUs (AMD EPYC).", "HSE06 levels in VASP, 4 runs (98 to 104 atoms): 361 to 482 s each on 16 vCPUs (AMD EPYC).", "r²SCAN optical spectrum in VASP, 4 runs (98 to 104 atoms): 788 to 1,406 s each on 16 vCPUs (AMD EPYC)."]}